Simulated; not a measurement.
{"formula": "ZrVGe", "space_group": "I4/mmm", "property": "plasma frequency and Fermi velocity", "method": {"name": "r²SCAN", "program": "The DFT code and BoltzTraP2 26.3.1", "known_error": "In our tests on 28 metals, its plasma frequencies missed the measured ones by 13% in the median and were mostly too high, most of all in the magnets Fe and FeSn, at 1.7 and 2.6 times the measured."}, "notes": ["BoltzTraP2 interpolated the bands from 110 irreducible k-points. The sums over the Fermi surface are at 300 K, without spin–orbit coupling. The plasma frequency is Drude's, unscreened. All electrons are taken to have one mean free path λ, which isn't calculated. Correlations that make electrons heavier are left out.", "These are the figures of the magnetic order that is given, and can change much with that order."], "caution": "The crystal's structure or ground state is in some doubt; see the notes after the results.", "structure": {"cell": {"a": 3.759, "c": 14.55}, "sites": [["Zr", "4e", 0, 0, 0.1763], ["V", "4c", 0, 0.5, 0], ["Ge", "4e", 0, 0, 0.3721]], "relaxed_in": "r²SCAN", "starting_structure": "a calculated one from the Materials Project"}, "values": {"plasma_frequency_eV": 3.1, "rms_fermi_velocity_1e5_m_per_s": 4.36, "resistivity_times_mean_free_path_1e-16_ohm_m2": 23.5, "lowest_plasma_frequency_eV": 1.32, "highest_plasma_frequency_eV": 3.68, "resistivity_times_mean_free_path_along_best_axis_1e-16_ohm_m2": 16.9, "resistivity_times_mean_free_path_along_worst_axis_1e-16_ohm_m2": 103}, "ground_state": {"method": "r²SCAN", "program": "dft", "energy_above_hull_meV_per_atom": 0, "magnetic_order": "antiferromagnetic"}, "notes_on_the_results": {"notes": ["The plasma frequency is 3.68 eV in the ab plane and 1.32 along c, with a root mean square of 3.10.", "The resistivity times λ is 16.9 × 10⁻¹⁶ Ω m² in the ab plane and 103 along c, with a harmonic mean of 23.5.", "The remaining notes are on the crystal's structure and ground state.", "Only some starts reach its moments, and DFT often gives such a metal moments that the real one lacks, so this one's may not be real."]}, "run_times": {"this_property": ["r²SCAN single point with band energies, 3 runs (12 atoms, 512 k-points, spin-polarised): from 17 s (bands at 56 k-points) to 84 s (bands at 320 k-points) on 16 vCPUs, summing to 2.0 min.", "BoltzTraP2, band interpolation and Boltzmann transport, 2 runs (12 atoms, 16 bands): 5 s (56 irreducible k-points) and 5 s (110 irreducible k-points) on 4 vCPUs (Intel Xeon).", "Together these used 33 vCPU-minutes."]}}